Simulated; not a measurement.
{"material": "P6₃/m Nb₃S₄(10-10) on Pm-3m ZrRu(110)", "family": "joints between two conductors", "design": {"substrate": "ZrRu", "film": "Nb3S4", "fit": 1}, "method": "One abrupt interface between two stoichiometric slabs in vacuum, at 0 K, with the film strained to the substrate. Indices are on the axes of each space group's standard setting. Each crystal was relaxed beforehand in r²SCAN+rVV10 in VASP. The learned potential PET-MAD ranked its faces and endings, and with D3 chose the arrangement, and but for magnetic metals and some other magnets set the film's thinning and inner displacements and each slab's far face, which DFT holds as they are. r²SCAN+rVV10 in our DFT code (PAW, 480 eV, dipole correction) relaxed up to 6 Å on each side of the interface, and the same atoms of each slab alone, for up to three pairs of endings. The values are those of the pair with the highest work of separation less the cost of its two cuts, which is the potential's less what the bare slabs gain in DFT.", "check_against_measurements": {"summary": "The works were compared with published values for 30 pairs. The 6 pairs of solid elements, whose values rest on estimated surface energies, were 0.27 J/m² off (root mean square), but the 24 of a metal on a carbide, nitride or boride, mostly measured as liquid drops and then raised by 28% (the median by which the solid metals' calculated surface energies exceed their liquids' measured surface tensions), were 1.3 J/m² too high on average, and their differences hardly beat predicting none (1.15 against 1.26 J/m²). The work functions of 41 faces, nearly all of elements, were 0.31 eV off, and 0.11 eV too low on average. Works between other compounds, and the distance, are unchecked. About a fifth of the library was added after this comparison: most of its magnets, ordered alloys and semimetals, every crystal of over 24 atoms, and those with Pr, Nd or a noble gas.", "properties": {"work of separation": {"bar": "missed, with an error in a change of 1.18 J/m², against a bar of 0.45 and 1.44 for predicting no change", "least_change_taken_as_resolved": "1.45 J/m²"}, "contact potential": {"bar": "missed, with an error in a change of 0.41 eV, against a bar of 0.30 and 0.82 for predicting no change", "least_change_taken_as_resolved": "0.45 eV"}}}, "warnings": ["Nothing tests whether the two crystals would react, or whether this interface could be grown. Other faces, endings or oxygen contents can give very different values."], "substrate": {"formula": "ZrRu", "space_group": "Pm-3m", "lattice_lengths_A": [3.254, 3.254, 3.254], "face": "(110)", "cells_in_the_ending": 1, "outer_planes_before_relaxing": "ZrRu, ZrRu at 2.3 Å", "bare_work_function_eV": 4.3}, "film": {"formula": "Nb3S4", "space_group": "P6_3/m", "lattice_lengths_A": [9.586, 9.586, 3.385], "face": "(10-10)", "cells_in_the_ending": 1, "outer_planes_before_relaxing": "Nb, S at 0.5 Å, S at 1.4 Å, Nb at 1.9 Å", "note": "The lattice lengths are the unstrained crystal's, and the bare levels the strained film's.", "bare_work_function_eV": 3.58}, "fit": "1 cell of Nb₃S₄(10-10) on 2 of ZrRu(110), with [0001] along [001], in 30.0 Å² and 48 atoms; the film is strained by −3.9% and −4.0% in the plane and +3.5% along its normal", "values": {"work_of_separation_J_per_m2": 2.6, "shortest_distance_across_A": 2.44, "contact_potential_eV": -0.72}, "standard_errors": {"work_of_separation_J_per_m2": 0.09, "contact_potential_eV": 0.79, "shortest_distance_across_A": 0.08}, "definitions": {"work_of_separation_J_per_m2": "The energy to part the interface into two relaxed slabs, with the film still strained.", "shortest_distance_across_A": "The shortest distance between an atom of the substrate and one of the film.", "contact_potential_eV": "The film's work function less the substrate's, on the bare faces that join.", "standard_errors": "Rough allowances for tied endings, a field in a slab, charge in r²SCAN's bands or a semimetal's gap on the k-mesh. They aren't statistical, and leave out the method's own error."}, "search": ["the learned potential PET-MAD, with D3's dispersion, relaxed 32 placings of 2 pairs of endings, and has a work of separation of 2.95 J/m² for this one", "ZrRu ends, before relaxing and in one cell of its face, in ZrRu, ZrRu at 2.3 Å", "Nb₃S₄ ends, before relaxing and in one cell of its face, in Nb, S at 0.5 Å, S at 1.4 Å, Nb at 1.9 Å"], "other_endings": ["in the same DFT with Nb₃S₄ ending in S, S₂ at 0.4 Å, Nb at 0.7 Å, Nb₂ at 1.8 Å, which ranks 0.18 J/m² behind: contact potential +0.85 eV and work of separation 2.41 J/m² (its joined cell's furthest atom, of Ru, moved 0.26 Å)", "another pair of endings ties with the first, in this ranking or in the potential's alone, so its values could have come first"], "bonding": "shortest distance across 2.44 Å (Nb–Ru, the film's atom first); contacts within 1.17 times their covalent radii and 0.7 Å of both atoms' shortest: Nb–Ru 3.3 per nm² at 2.44 Å, S–Ru 3.3 per nm² at 2.60 Å, S–Zr 6.7 per nm² at 2.71 Å, Nb–Zr 6.7 per nm² at 3.11 Å", "structure": {"cell_A": [[3.254, 0.0, 0.0], [0.0, 9.204, 0.0], [0.0, 0.0, 40.32]], "symbols": "Zr Ru Zr Ru Zr Ru Zr Ru Zr Ru Zr Ru Zr Ru Zr Ru Zr Ru Zr Ru S S S Nb Nb Nb Nb S S S Nb S S Nb S S S Nb Nb Nb Nb S S S Nb S S Nb", "substrate_atoms": 20, "positions_from_the_learned_potential_A": [[0.01, 0.0, 6.78], [1.63, 2.3, 7.03], [0.01, 2.3, 9.09], [1.63, 9.2, 9.11], [0.0, 0.0, 11.43], [1.63, 2.3, 11.43], [3.25, 2.27, 13.79], [1.63, 0.01, 13.78], [0.01, 9.19, 16.17], [1.63, 2.17, 15.99], [0.01, 4.6, 6.78], [1.63, 6.9, 7.03], [0.01, 6.9, 9.09], [1.63, 4.6, 9.11], [0.0, 4.6, 11.43], [1.63, 6.9, 11.43], [3.25, 6.9, 13.68], [1.63, 4.57, 13.76], [0.0, 4.53, 16.11], [1.63, 6.87, 15.76], [1.62, 8.47, 33.54], [3.25, 5.63, 33.36], [3.25, 2.18, 33.02], [1.63, 3.9, 32.61], [3.25, 9.1, 31.86], [1.63, 6.83, 31.73], [3.25, 2.88, 30.56], [1.62, 4.67, 30.33], [1.62, 1.0, 30.23], [3.25, 7.45, 30.01], [3.25, 0.27, 28.39], [3.25, 2.72, 27.96], [1.62, 8.35, 26.93], [1.62, 1.6, 26.51], [1.62, 3.7, 24.97], [3.25, 0.96, 24.64], [3.25, 6.54, 24.42], [1.62, 8.29, 24.24], [3.25, 4.34, 23.24], [1.63, 2.12, 23.04], [3.25, 7.37, 22.09], [1.63, 9.12, 21.9], [1.62, 5.48, 21.63], [3.25, 2.75, 21.3], [0.0, 4.83, 19.76], [0.0, 7.44, 19.5], [1.63, 3.75, 18.16], [1.63, 6.35, 18.1]], "relaxed_positions_A": [[0.01, 0.0, 6.78], [1.63, 2.3, 7.03], [0.01, 2.3, 9.09], [1.63, 9.2, 9.11], [0.0, 0.0, 11.43], [1.63, 2.3, 11.43], [3.25, 2.29, 13.77], [1.63, 0.03, 13.74], [0.0, 9.19, 16.15], [1.63, 2.16, 15.97], [0.01, 4.6, 6.78], [1.63, 6.9, 7.03], [0.01, 6.9, 9.09], [1.63, 4.6, 9.11], [0.0, 4.6, 11.43], [1.63, 6.9, 11.43], [3.25, 6.91, 13.68], [1.63, 4.59, 13.72], [-0.0, 4.57, 16.1], [1.63, 6.93, 15.77], [1.63, 8.41, 33.57], [3.25, 5.58, 33.38], [3.25, 2.12, 33.04], [1.63, 3.85, 32.63], [3.25, 9.05, 31.89], [1.63, 6.78, 31.75], [3.25, 2.82, 30.58], [1.62, 4.62, 30.35], [1.62, 0.94, 30.26], [3.25, 7.4, 30.04], [3.25, 0.22, 28.41], [3.25, 2.67, 27.98], [1.62, 8.3, 26.95], [1.62, 1.55, 26.53], [1.63, 3.65, 24.99], [3.25, 0.91, 24.66], [3.25, 6.48, 24.45], [1.63, 8.24, 24.27], [3.25, 4.28, 23.27], [1.63, 2.07, 23.04], [3.25, 7.32, 22.13], [1.63, 9.06, 21.9], [1.63, 5.44, 21.64], [3.25, 2.69, 21.32], [-0.0, 4.75, 19.71], [-0.0, 7.36, 19.53], [1.63, 3.67, 18.08], [1.63, 6.28, 18.13]], "largest_force_eV_per_A": 0.042}, "run_times": ["structure search with the learned potential PET-MAD and D3 (48 atoms): 122 s on 16 vCPUs (AMD EPYC).", "r²SCAN+rVV10 relaxation of a slab in our DFT code, 5 runs (20 to 48 atoms): 38 to 139 s each on 16 vCPUs (AMD EPYC, Intel Xeon).", "r²SCAN+rVV10 single point of a slab in our DFT code, 5 runs (20 to 48 atoms): 21 to 77 s each on 16 vCPUs (AMD EPYC, Intel Xeon)."]}